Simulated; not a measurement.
{"formula": "CeRu4Sb12", "space_group": "Im-3", "property": "the elastic constants, and the bulk, shear and Young's moduli", "method": {"name": "small strains, starting from the crystal as relaxed in r²SCAN+D4", "program": "our DFT code", "run_in": "r²SCAN+D4", "as_run": ["Our DFT code strained the relaxed crystal, in r²SCAN+D4."], "in_general": "The cell is strained slightly along each independent direction, its atoms are relaxed, and the elastic constants are read from the stresses, in the ground state's own method and magnetic order. The moduli are Hill's means for a dense polycrystal at 0 K. They say how a perfect crystal gives at first, and nothing of when it yields or breaks. Our DFT code, VASP or ABINIT gives the forces and stresses, and our own scripts fit the constants to them. Outside our DFT code they also relax the atoms, and they correct VASP's stress for its cutoff."}, "notes": ["Our DFT code strained the relaxed crystal, in r²SCAN+D4."], "structure": {"cell": {"a": 9.295}, "sites": [["Ce", "2a", 0, 0, 0], ["Ru", "8c", 0.25, 0.25, 0.25], ["Sb", "24g", 0, 0.1578, 0.3411]], "relaxed_in": "r²SCAN+D4", "starting_structure": "a calculated one from the Materials Project"}, "values": {"bulk_modulus_in_GPa": 107, "shear_modulus_in_GPa": 60, "Young's_modulus_in_GPa": 152}, "notes_on_the_results": {"notes": ["Elastic constants in GPa (atoms relaxed under strains of about 2%): C₁₁ = 216, C₁₂ = 51.9, C₄₄ = 49.2.", "A polycrystal, by Hill's mean: bulk modulus 107 GPa, shear modulus 60.4 GPa, Young's modulus 152 GPa, Poisson's ratio 0.26.", "A scan of these strained cells with the program dftd4 found no sharp step in D4."]}, "run_times": {"this_calculation": ["Our DFT code, r²SCAN+D4 relaxation in a fixed cell for the elastic constants, 2 runs (34 atoms, 7×7×7 k-mesh, spin-polarised, 5 steps): 23 to 33 min each on 32 vCPUs (AMD EPYC).", "Our DFT code, r²SCAN+D4 relaxation in a fixed cell for the elastic constants (34 atoms, 7×7×7 k-mesh, spin-polarised, 3 steps): 3.5 min on 16 vCPUs (AMD EPYC).", "dftd4, D4 dispersion coefficients under strain (34 atoms): 1 s on 4 vCPUs (Intel Xeon).", "Together these used 30 vCPU-hours."]}}